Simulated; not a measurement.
{"formula": "WOF4", "space_group": "I4", "property": "point defect", "of": {"defect": "F vacancy"}, "method": {"name": "HSE06 supercell at one k-point, with the atoms held where r²SCAN+rVV10 left them after a search in PBEsol, and corrected for its size", "program": "VASP 6.6.1, with our DFT code for the band gap and the permittivities, and pydefect 0.10.1 for the correction", "known_error": "Seven anion vacancies' levels were 0.5 eV from measured ones on average."}, "notes": ["Charges from +1 to −1 were calculated, in a supercell of 60 atoms whose images lie 9.8 Å apart. There, at one mean-value k-point, away from Γ, VASP relaxed six defect structures with PBEsol, and then, with r²SCAN+rVV10, the best at each charge that the defect held. A relaxation stops, often at its first step in the second functional, once it is predicted to gain under 4 meV more in the first or 8 meV in the second, and that gain is counted. One that runs out of steps may have up to 50 meV left. The size correction (after Kumagai and Oba) uses a static permittivity of 4.0 to 5.6 by axis.", "In such a compound of W, HSE06's gap may be too wide as well as too narrow, and the levels' depths err with it.", "The remaining notes are on the crystal's structure and ground state.", "In a wide-gap oxide of Ti, V, Nb, Ta, Mo or W, the gap in r²SCAN+rVV10 is typically 0 to 15% below the measured edge of absorption, by our tests.", "With spin–orbit coupling a gap in r²SCAN+rVV10 is usually too narrow, so it needn't be nearer the real one than the gap without."], "caution": "Some of these results are doubtful; see the notes after them.", "values": {"host_band_gap_eV": 6.28, "stable_charges": [1, 0], "transition_levels": [{"charges": "+1/0", "above_valence_band_eV": 4.49, "below_conduction_band_eV": 1.79}]}, "structure": {"cell": {"a": 6.317, "c": 3.955}, "sites": [["W", "2a", 0, 0, 0], ["O", "2a", 0, 0, 0.4346], ["F", "8c", 0.0857, 0.2746, 0.9186]], "relaxed_in": "r²SCAN+rVV10", "starting_structure": "a calculated one from the Materials Project"}, "ground_state": {"method": "r²SCAN+rVV10", "program": "our DFT code", "energy_above_hull_meV_per_atom": 0, "magnetic_order": "none"}, "notes_on_the_results": {"notes": ["VASP then ran HSE06 on three of the defect's structures and on the perfect cell, with the atoms held. Those are the states that were stable in r²SCAN or might become so, and the hybrid hasn't tested any other charge. The valence-band top is the perfect cell's highest level, moved by r²SCAN's step from its k-point to the true top, and the gap of 6.3 eV is HSE06's by our DFT code. These values leave out spin–orbit coupling, which narrows the ground state's gap by 0.13 eV.", "As the Fermi level rises through the gap, the defect's charge goes from +1 to 0. (+1/0) lies 4.49 eV above the valence-band top and 1.79 eV below the conduction-band bottom. No negative state was found to be stable in the gap (though the crossing (0/−1) lies only 0.07 eV inside the conduction band).", "Counting from the valence-band top, the study from r²SCAN+rVV10's energies, in the same gap, has (+1/0) at 4.55 eV.", "At a charge of +1, its nearest W (at first 1.85 Å away) moves about 0.35 Å outwards. At a charge of 0, with one unpaired electron and 83% of the atoms' spin on one W, its nearest W (at first 1.85 Å away) moves about 0.3 Å outwards.", "At a charge of −1, HSE06 leaves a force of 1.5 eV/Å, net of any in the perfect cell, on an atom of a localised state that misses being stable by 0.07 eV, so that state might gain up to some tenths of an eV by relaxing."]}, "run_times": {"this_property": ["Our DFT code, r²SCAN single point, 2 runs (6 atoms): 5 s (108 k-points) and 9 s (500 k-points) on 4 vCPUs (AMD EPYC).", "Our DFT code, r²SCAN single point with band energies, 3 runs (6 atoms, 108 k-points): from 6 s (bands at 59 k-points) to 10 s (bands at 113 k-points) on 4 vCPUs (AMD EPYC), summing to 22 s.", "Our DFT code, HSE06 single point with band energies (6 atoms, 81 k-points, bands at 5 k-points): 18 s on 16 vCPUs (AMD EPYC).", "Our DFT code, r²SCAN single point with band energies (6 atoms, 360 k-points, bands at 4 k-points): 7 s on 4 vCPUs (AMD EPYC).", "Our DFT code, r²SCAN DFPT Γ-point phonons, permittivity and Born charges with their ground state (6 atoms, 108 k-points, further k-points of its own for the field's response): 46 s on 4 vCPUs (Intel Xeon Platinum 8223CL).", "pydefect, finite-size charge corrections, 7 runs: 2 s each on 4 vCPUs, summing to 14 s.", "Its runs, timed or not, include those on the perfect crystal, and the semilocal search for the defect's structures."]}}